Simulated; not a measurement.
{"formula": "Na3TlPa2Te6", "space_group": "C2/m", "property": "Bader charges", "method": {"name": "r²SCAN+rVV10, with Bader's analysis of the density", "program": "our DFT code", "known_error": "In our tests on over 100 crystals, our DFT code's and VASP's mean charges of an element differed by 0.01 e in the median, and by about 0.3 e at most, in perchlorates, where our DFT code's match a calculation with all the electrons."}, "notes": ["Sites are numbered by element in the order of the structure's list, and are given only where an element's atoms differ by 0.05 e or more.", "A Bader charge is not an oxidation state: in a salt it's usually smaller, and in an alloy it also counts how the atoms share the space.", "Our own script averages the atoms' charges, and gives any maximum of the density on a bond between two like atoms of a non-metal or metalloid to those atoms.", "The values leave out spin–orbit coupling.", "The remaining notes are on the crystal's structure and ground state.", "Few compounds of Pa have been made, so a missing competing phase is likelier than usual.", "A partly filled 5f shell has several states in r²SCAN, and a calculation can end in one that is up to 0.1 eV per atom above the lowest, with another gap and another ranking of the magnetic orders.", "With moments on an open 5f shell, the gap in r²SCAN+rVV10 was typically one to two thirds of HSE06's in our tests, both without spin–orbit coupling, which may narrow them.", "With spin–orbit coupling a gap in r²SCAN+rVV10 is usually too narrow, so it needn't be nearer the real one than the gap without.", "r²SCAN+rVV10 can choose the wrong magnetic order, or give one to a crystal that really has none."], "caution": "The crystal's structure or ground state is in some doubt; see the notes after the results.", "values": {"mean_charges_e": {"Na": 0.86, "Tl": 0.41, "Pa": 1.9, "Te": -1.13}, "charges_of_unlike_sites_e": {"Te1": -1.17, "Te2": -1.14, "Te3": -1.08}, "mean_basin_volumes_Å3": {"Na": 10.5, "Tl": 30.9, "Pa": 23.8, "Te": 48.5}}, "structure": {"cell": {"a": 19.516, "b": 4.516, "c": 9.263, "beta": 100.79}, "sites": [["Na", "2a", 0, 0, 0], ["Na", "4i", 0.3453, 0, 0.6602], ["Tl", "2c", 0, 0, 0.5], ["Pa", "4i", 0.3368, 0, 0.1672], ["Te", "4i", 0.1711, 0, 0.0747], ["Te", "4i", 0.1765, 0, 0.6108], ["Te", "4i", 0.4901, 0, 0.23]], "relaxed_in": "r²SCAN+rVV10", "starting_structure": "a calculated one from the Alexandria database"}, "ground_state": {"method": "r²SCAN+rVV10", "program": "our DFT code", "energy_above_hull_meV_per_atom": 46, "magnetic_order": "antiferromagnetic"}, "notes_on_the_results": {"notes": ["The remaining notes are on the crystal's structure and ground state.", "The ground state's moments on protactinium are the spins alone, without the orbital moments that spin–orbit coupling brings. The real moments on protactinium, and their order, may be quite different, or they may vanish.", "The ground state's band edges weren't searched for again with spin–orbit coupling, so its gap with that may be too wide."]}, "run_times": {"this_property": ["Our DFT code, r²SCAN+rVV10 single point with Bader charges, with its SCF unconverged (24 atoms, 60 k-points, spin-polarised): 20 min on 16 vCPUs (Intel Xeon).", "Our DFT code, r²SCAN+rVV10 single point with Bader charges (24 atoms, 60 k-points, spin-polarised): 18 min on 32 vCPUs (Intel Xeon).", "Together these used 15 vCPU-hours."]}}